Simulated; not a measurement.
{"formula": "C8H14K2O12", "space_group": "P2_1/c", "property": "band gap under pressure", "method": {"name": "r²SCAN+rVV10, from cells of slightly less and more volume with the shape and atoms relaxed, at 0 K", "program": "dft", "known_error": "In our tests of r²SCAN on nine mostly stiff crystals without moments, the gap's dE/d ln V was on average 1.0 eV from the measured one and its dE/dP 7 meV per GPa, though a soft crystal's error per GPa can be many times that."}, "notes": ["The remaining notes are on the crystal's structure and ground state.", "The gap in r²SCAN+rVV10 is typically 20 to 30% too narrow, by our tests."], "caution": "Some of these results are doubtful; see the notes after them.", "structure": {"cell": {"a": 8.301, "b": 13.498, "c": 6.303, "beta": 103.44}, "sites": [["K", "4e", 0.0398, 0.1494, 0.3837], ["H", "4e", 0.0261, 0.0823, 0.8543], ["H", "4e", 0.1539, 0.5612, 0.7764], ["H", "4e", 0.2497, 0.6886, 0.582], ["H", "4e", 0.2608, 0.7251, 0.9285], ["H", "4e", 0.265, 0.5156, 0.4862], ["H", "4e", 0.4141, 0.2287, 0.524], ["H", "4e", 0.4153, 0.5577, 0.2205], ["C", "4e", 0.3275, 0.137, 0.0096], ["C", "4e", 0.3742, 0.0303, 0.9966], ["C", "4e", 0.4749, 0.0034, 0.8231], ["C", "4e", 0.4988, 0.5867, 0.8255], ["O", "4e", 0.0384, 0.5433, 0.7658], ["O", "4e", 0.182, 0.7287, 0.4672], ["O", "4e", 0.1866, 0.1647, 0.013], ["O", "4e", 0.3545, 0.6158, 0.8238], ["O", "4e", 0.3714, 0.1234, 0.5545], ["O", "4e", 0.4513, 0.198, 0.0192]], "relaxed_in": "r²SCAN+rVV10", "starting_structure": "a measured one from the Crystallography Open Database"}, "values": {"gap_slope_with_pressure_meV_per_GPa": 13.7, "gap_slope_with_log_volume_eV": -0.3, "least_direct_gap_slope_with_log_volume_eV": -0.59, "hydrostatic_bulk_modulus_GPa": 21.9}, "ground_state": {"method": "r²SCAN+rVV10", "program": "dft", "energy_above_hull_meV_per_atom": 100, "band_gap_eV": 4.85, "magnetic_order": "none"}, "notes_on_the_results": {"notes": ["With 2% less and more volume (steps of 0.02 in ln V), and the shape and atoms relaxed, the pressure changes by +0.47 and −0.41 GPa, which is a bulk modulus of 21.9 GPa. Each 1% of volume changes a by 0.27%, b by 0.33% and c by 0.42%, and the angles too.", "The r²SCAN+rVV10 gap changes by +6 meV when squeezed and by −6 meV when stretched, so dE/d ln V is −0.30 eV and dE/dP is 13.7 meV per GPa.", "The least direct gap changes by +13 meV when squeezed and by −11 meV when stretched, so its dE/d ln V is −0.59 eV and its dE/dP is 27.2 meV per GPa.", "A slope of under 1 eV in the volume is within the method's error, so even its sign is unsure."]}, "run_times": {"this_property": ["r²SCAN+rVV10 relaxation in a fixed cell, 9 runs (72 atoms, 60 k-points): from 45 s (4 steps) to 2.5 min (9 steps) on 16 vCPUs, summing to 15 min.", "r²SCAN+rVV10 single point with band energies, 3 runs (72 atoms, 20 k-points, bands at 31 k-points): 25 to 29 s each on 16 vCPUs (Intel Xeon), summing to 81 s.", "Together these used 4.3 vCPU-hours."]}}